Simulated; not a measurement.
{"formula": "K2LiV5O14·5H2O", "space_group": "P-1", "property": "electric field gradients and quadrupole couplings", "method": {"name": "r²SCAN", "program": "dft", "known_error": "In our tests on 74 crystals, 83 quadrupole couplings of various elements lay typically 10% from the measured ones, and within 25% four times in five, though small ones can be far off."}, "notes": ["The gradients are for atoms at rest. Vzz is the tensor's principal value of largest size. A coupling is the size of eQVzz/h, for the isotope's tabulated quadrupole moment Q (Stone, IAEA, INDC(NDS)-0833, 2021). A site's number counts its element's sites in the structure's order.", "Our tests had no ²H. Where water or a CH₃, NH₃ or NH₄ group turns, a measured coupling is an average, and can be far smaller.", "The remaining notes are on the crystal's structure and ground state.", "In a chromate or an alkali metal's vanadate, the gap in r²SCAN can be too wide, as four were by 15 to 23% in our tests."], "caution": "Some of these results are doubtful; see the notes after them.", "values": {"sites": {"K1": {"Vzz_1e21_V_per_m2": 1.11, "asymmetry": 0.45, "isotope": "39K", "quadrupole_coupling_size_MHz": 1.62, "highest_NQR_line_MHz": 0.838}, "K2": {"Vzz_1e21_V_per_m2": -0.87, "asymmetry": 0.54, "isotope": "39K", "quadrupole_coupling_size_MHz": 1.27, "highest_NQR_line_MHz": 0.665}, "Li": {"Vzz_1e21_V_per_m2": -0.052, "asymmetry": 0.83, "isotope": "7Li", "quadrupole_coupling_size_MHz": 0.051, "highest_NQR_line_MHz": 0.028}, "V1": {"Vzz_1e21_V_per_m2": 3.84, "asymmetry": 0.11, "Vzz_axis": "at 66° to its shortest bond (to O)", "isotope": "51V", "quadrupole_coupling_size_MHz": 4.83, "highest_NQR_line_MHz": 1.03}, "V2": {"Vzz_1e21_V_per_m2": -4.95, "asymmetry": 0.37, "Vzz_axis": "at 39° to its shortest bond (to O)", "isotope": "51V", "quadrupole_coupling_size_MHz": 6.22, "highest_NQR_line_MHz": 1.31}, "V3": {"Vzz_1e21_V_per_m2": -2.37, "asymmetry": 0.7, "Vzz_axis": "at 30° to its shortest bond (to O)", "isotope": "51V", "quadrupole_coupling_size_MHz": 2.99, "highest_NQR_line_MHz": 0.607}, "V4": {"Vzz_1e21_V_per_m2": 2.71, "asymmetry": 0.3, "Vzz_axis": "at 63° to its shortest bond (to O)", "isotope": "51V", "quadrupole_coupling_size_MHz": 3.4, "highest_NQR_line_MHz": 0.722}, "V5": {"Vzz_1e21_V_per_m2": -2.68, "asymmetry": 0.94, "Vzz_axis": "at 28° to its shortest bond (to O)", "isotope": "51V", "quadrupole_coupling_size_MHz": 3.37, "highest_NQR_line_MHz": 0.654}, "O1": {"Vzz_1e21_V_per_m2": -2.06, "asymmetry": 0.44, "isotope": "17O", "quadrupole_coupling_size_MHz": 1.27, "highest_NQR_line_MHz": 0.369}, "O2": {"Vzz_1e21_V_per_m2": -14.3, "asymmetry": 0.79, "isotope": "17O", "quadrupole_coupling_size_MHz": 8.87, "highest_NQR_line_MHz": 2.43}, "O3": {"Vzz_1e21_V_per_m2": -14.4, "asymmetry": 0.87, "isotope": "17O", "quadrupole_coupling_size_MHz": 8.89, "highest_NQR_line_MHz": 2.4}, "O4": {"Vzz_1e21_V_per_m2": -14.8, "asymmetry": 0.79, "isotope": "17O", "quadrupole_coupling_size_MHz": 9.19, "highest_NQR_line_MHz": 2.51}, "O5": {"Vzz_1e21_V_per_m2": -1.62, "asymmetry": 0.89, "isotope": "17O", "quadrupole_coupling_size_MHz": 1.0, "highest_NQR_line_MHz": 0.27}, "O6": {"Vzz_1e21_V_per_m2": 1.78, "asymmetry": 0.98, "isotope": "17O", "quadrupole_coupling_size_MHz": 1.1, "highest_NQR_line_MHz": 0.292}, "O7": {"Vzz_1e21_V_per_m2": -14.6, "asymmetry": 0.79, "isotope": "17O", "quadrupole_coupling_size_MHz": 9.06, "highest_NQR_line_MHz": 2.48}, "O8": {"Vzz_1e21_V_per_m2": 2.2, "asymmetry": 0.47, "isotope": "17O", "quadrupole_coupling_size_MHz": 1.36, "highest_NQR_line_MHz": 0.392}, "O9": {"Vzz_1e21_V_per_m2": 1.06, "asymmetry": 0.86, "isotope": "17O", "quadrupole_coupling_size_MHz": 0.655, "highest_NQR_line_MHz": 0.177}, "O10": {"Vzz_1e21_V_per_m2": -2.05, "asymmetry": 0.81, "isotope": "17O", "quadrupole_coupling_size_MHz": 1.27, "highest_NQR_line_MHz": 0.346}, "O11": {"Vzz_1e21_V_per_m2": -14.6, "asymmetry": 0.79, "isotope": "17O", "quadrupole_coupling_size_MHz": 9.06, "highest_NQR_line_MHz": 2.48}, "O12": {"Vzz_1e21_V_per_m2": -2.3, "asymmetry": 0.28, "isotope": "17O", "quadrupole_coupling_size_MHz": 1.42, "highest_NQR_line_MHz": 0.42}, "O13": {"Vzz_1e21_V_per_m2": -2.22, "asymmetry": 0.19, "isotope": "17O", "quadrupole_coupling_size_MHz": 1.37, "highest_NQR_line_MHz": 0.409}, "O14": {"Vzz_1e21_V_per_m2": -1.63, "asymmetry": 0.77, "isotope": "17O", "quadrupole_coupling_size_MHz": 1.01, "highest_NQR_line_MHz": 0.277}, "O15": {"Vzz_1e21_V_per_m2": -2.54, "asymmetry": 0.33, "isotope": "17O", "quadrupole_coupling_size_MHz": 1.57, "highest_NQR_line_MHz": 0.462}, "O16": {"Vzz_1e21_V_per_m2": -1.62, "asymmetry": 0.44, "isotope": "17O", "quadrupole_coupling_size_MHz": 1.0, "highest_NQR_line_MHz": 0.29}, "O17": {"Vzz_1e21_V_per_m2": 1.87, "asymmetry": 0.75, "isotope": "17O", "quadrupole_coupling_size_MHz": 1.16, "highest_NQR_line_MHz": 0.318}, "O18": {"Vzz_1e21_V_per_m2": -2.44, "asymmetry": 0.85, "isotope": "17O", "quadrupole_coupling_size_MHz": 1.51, "highest_NQR_line_MHz": 0.409}, "O19": {"Vzz_1e21_V_per_m2": -2.18, "asymmetry": 0.29, "isotope": "17O", "quadrupole_coupling_size_MHz": 1.35, "highest_NQR_line_MHz": 0.397}, "H1": {"Vzz_1e21_V_per_m2": 3.93, "asymmetry": 0.1, "isotope": "2H", "quadrupole_coupling_size_MHz": 0.272, "highest_NQR_line_MHz": 0.211}, "H2": {"Vzz_1e21_V_per_m2": 3.8, "asymmetry": 0.12, "isotope": "2H", "quadrupole_coupling_size_MHz": 0.263, "highest_NQR_line_MHz": 0.205}, "H3": {"Vzz_1e21_V_per_m2": 4.34, "asymmetry": 0.11, "isotope": "2H", "quadrupole_coupling_size_MHz": 0.3, "highest_NQR_line_MHz": 0.233}, "H4": {"Vzz_1e21_V_per_m2": 3.71, "asymmetry": 0.14, "isotope": "2H", "quadrupole_coupling_size_MHz": 0.256, "highest_NQR_line_MHz": 0.201}, "H5": {"Vzz_1e21_V_per_m2": 3.69, "asymmetry": 0.12, "isotope": "2H", "quadrupole_coupling_size_MHz": 0.255, "highest_NQR_line_MHz": 0.199}, "H6": {"Vzz_1e21_V_per_m2": 3.69, "asymmetry": 0.13, "isotope": "2H", "quadrupole_coupling_size_MHz": 0.255, "highest_NQR_line_MHz": 0.2}, "H7": {"Vzz_1e21_V_per_m2": 4.14, "asymmetry": 0.09, "isotope": "2H", "quadrupole_coupling_size_MHz": 0.286, "highest_NQR_line_MHz": 0.221}, "H8": {"Vzz_1e21_V_per_m2": 3.7, "asymmetry": 0.13, "isotope": "2H", "quadrupole_coupling_size_MHz": 0.256, "highest_NQR_line_MHz": 0.2}, "H9": {"Vzz_1e21_V_per_m2": 3.69, "asymmetry": 0.12, "isotope": "2H", "quadrupole_coupling_size_MHz": 0.255, "highest_NQR_line_MHz": 0.199}, "H10": {"Vzz_1e21_V_per_m2": 4.04, "asymmetry": 0.12, "isotope": "2H", "quadrupole_coupling_size_MHz": 0.279, "highest_NQR_line_MHz": 0.218}}}, "structure": {"cell": {"a": 8.427, "b": 10.04, "c": 10.807, "alpha": 69.11, "beta": 87.24, "gamma": 67.45}, "sites": [["K", "2i", 0.1762, 0.2135, 0.4823], ["K", "2i", 0.2545, 0.8185, 0.9253], ["Li", "2i", 0.0603, 0.3399, 0.1283], ["V", "2i", 0.1681, 0.7922, 0.2733], ["V", "2i", 0.31, 0.4971, 0.5187], ["V", "2i", 0.3767, 0.7929, 0.5014], ["V", "2i", 0.4682, 0.1989, 0.7704], ["V", "2i", 0.4717, 0.5054, 0.2494], ["O", "2i", 0.0248, 0.1072, 0.7971], ["O", "2i", 0.0235, 0.4809, 0.2437], ["O", "2i", 0.0461, 0.7973, 0.7265], ["O", "2i", 0.0794, 0.1958, 0.0269], ["O", "2i", 0.1227, 0.6261, 0.4268], ["O", "2i", 0.1715, 0.8738, 0.4029], ["O", "2i", 0.1831, 0.485, 0.9879], ["O", "2i", 0.2478, 0.6371, 0.1999], ["O", "2i", 0.2639, 0.3616, 0.6477], ["O", "2i", 0.299, 0.8882, 0.1721], ["O", "2i", 0.3107, 0.1977, 0.2435], ["O", "2i", 0.3185, 0.6183, 0.6219], ["O", "2i", 0.3431, 0.8949, 0.5927], ["O", "2i", 0.3863, 0.0902, 0.8713], ["O", "2i", 0.3942, 0.376, 0.4138], ["O", "2i", 0.4316, 0.6244, 0.3942], ["O", "2i", 0.4419, 0.3544, 0.8393], ["O", "2i", 0.4842, 0.8783, 0.3657], ["O", "2i", 0.5006, 0.6016, 0.8387], ["H", "2i", 0.0033, 0.0929, 0.3273], ["H", "2i", 0.0786, 0.4596, 0.7239], ["H", "2i", 0.1036, 0.2147, 0.9355], ["H", "2i", 0.1005, 0.5351, 0.2336], ["H", "2i", 0.1405, 0.7461, 0.6824], ["H", "2i", 0.1686, 0.094, 0.0753], ["H", "2i", 0.2634, 0.4868, 0.0478], ["H", "2i", 0.2593, 0.4309, 0.9351], ["H", "2i", 0.3795, 0.0865, 0.2799], ["H", "2i", 0.3932, 0.2456, 0.2328]], "relaxed_in": "r²SCAN", "starting_structure": "a calculated one from the Materials Project"}, "ground_state": {"method": "r²SCAN", "program": "dft", "energy_above_hull_meV_per_atom": 6, "magnetic_order": "none"}, "notes_on_the_results": {"notes": ["By Löwdin's projections, V1's d orbitals hold 3.23 electrons, and dxy + dx²−y² − (dxz + dyz)/2 − dz² is +0.09, with z along the axis of Vzz; V2's d orbitals hold 3.19 electrons, and dxy + dx²−y² − (dxz + dyz)/2 − dz² is −0.09, with z along the axis of Vzz; V4's d orbitals hold 3.23 electrons, and dxy + dx²−y² − (dxz + dyz)/2 − dz² is +0.09, with z along the axis of Vzz. These counts move charge from anions to cations, so they compare only between sites with like neighbours, and to about 0.03 electron. A positive imbalance makes Vzz more positive, but uneven p orbitals, which aren't counted, often outweigh it.", "Where the asymmetry is near 1, Vzz's sign and axis say little."]}, "run_times": {"this_property": ["r²SCAN single point with electric field gradients (74 atoms, 60 k-points): 57 s on 16 vCPUs (AMD EPYC).", "r²SCAN single point (74 atoms, 60 k-points): 83 s on 16 vCPUs (AMD EPYC).", "Together these used 37 vCPU-minutes."]}}